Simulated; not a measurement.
{"formula": "YMo2Fe5Co5", "space_group": "P-1", "property": "Bader charges", "method": {"name": "r²SCAN, with Bader's analysis of the density", "program": "our DFT code", "known_error": "In our tests on over 100 crystals, our DFT code's and VASP's mean charges of an element differed by 0.01 e in the median, and by about 0.3 e at most, in perchlorates, where our DFT code's match a calculation with all the electrons."}, "notes": ["Sites are numbered by element in the order of the structure's list, and are given only where an element's atoms differ by 0.05 e or more.", "A Bader charge is not an oxidation state: in a salt it's usually smaller, and in an alloy it also counts how the atoms share the space.", "Our own script averages the atoms' charges, and gives any maximum of the density on a bond between two like atoms of a non-metal or metalloid to those atoms.", "Electrons between the atoms, as in an electride, count as an atom's unless the density has a maximum there.", "The remaining notes are on the crystal's structure and ground state.", "r²SCAN puts the magnetic metals Cr, Fe and Co too low in energy beside many of their compounds, so one that has been made can seem unstable, most of all where that element is among its competing phases.", "r²SCAN can give a metal moments that are too large, or that the real one lacks, and can choose the wrong order."], "values": {"mean_charges_e": {"Y": 1.69, "Mo": 0.28, "Fe": -0.02, "Co": -0.43}, "charges_of_unlike_sites_e": {"Fe1": -0.15, "Fe2": -0.1, "Fe3": -0.17, "Fe4": 0.16, "Co1": -0.44, "Co2": -0.47, "Co3": -0.38}, "mean_basin_volumes_Å3": {"Y": 14.2, "Mo": 15.0, "Fe": 12.2, "Co": 13.5}}, "structure": {"cell": {"a": 4.727, "b": 6.502, "c": 6.456, "alpha": 82.69, "beta": 68.58, "gamma": 69.07}, "sites": [["Y", "1a", 0, 0, 0], ["Mo", "2i", 0.3599, 0.6377, 0.6401], ["Fe", "1b", 0, 0, 0.5], ["Fe", "1e", 0.5, 0.5, 0], ["Fe", "1f", 0.5, 0, 0.5], ["Fe", "2i", 0.0038, 0.3585, 0.6438], ["Co", "1c", 0, 0.5, 0], ["Co", "2i", 0.2708, 0.2287, 0.2268], ["Co", "2i", 0.4981, 0.782, 0.218]], "relaxed_in": "r²SCAN", "starting_structure": "a calculated one from the Materials Project"}, "ground_state": {"method": "r²SCAN", "program": "our DFT code", "energy_above_hull_meV_per_atom": 181, "magnetic_order": "ferromagnetic"}, "run_times": {"this_property": ["Our DFT code, r²SCAN single point with Bader charges (13 atoms, 540 k-points, spin-polarised): 3.4 min on 16 vCPUs (AMD EPYC)."]}}